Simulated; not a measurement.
{"formula": "Cs4Au6S5", "space_group": "P31m", "property": "Bader charges", "method": {"name": "r²SCAN+rVV10, with Bader's analysis of the density", "program": "our DFT code", "known_error": "In our tests on over 100 crystals, our DFT code's and VASP's mean charges of an element differed by 0.01 e in the median, and by about 0.3 e at most, in perchlorates, where our DFT code's match a calculation with all the electrons."}, "notes": ["Sites are numbered by element in the order of the structure's list, and are given only where an element's atoms differ by 0.05 e or more.", "A Bader charge is not an oxidation state: in a salt it's usually smaller, and in an alloy it also counts how the atoms share the space.", "Our own script averages the atoms' charges, and gives any maximum of the density on a bond between two like atoms of a non-metal or metalloid to those atoms.", "The values leave out spin–orbit coupling.", "The remaining notes are on the crystal's structure and ground state.", "The gap in r²SCAN+rVV10 is typically 20 to 30% too narrow, by our tests.", "With spin–orbit coupling a gap in r²SCAN+rVV10 is usually too narrow, so it needn't be nearer the real one than the gap without."], "structure": {"cell": {"a": 10.245, "c": 5.195}, "sites": [["Cs", "1a", 0, 0, 0], ["Cs", "3c", 0.3987, 0, 0.2852], ["Au", "6d", 0.1703, 0.7166, 0.7622], ["S", "2b", "1/3", "2/3", 0.9953], ["S", "3c", 0.7509, 0, 0.5215]], "relaxed_in": "r²SCAN+rVV10", "starting_structure": "a measured one from the Crystallography Open Database"}, "values": {"mean_charges_e": {"Cs": 0.82, "Au": -0.02, "S": -0.63}, "charges_of_unlike_sites_e": {"S1": -0.52, "S2": -0.7}, "mean_basin_volumes_Å3": {"Cs": 36.9, "Au": 30.4, "S": 28.4}}, "ground_state": {"method": "r²SCAN+rVV10", "program": "our DFT code", "energy_above_hull_meV_per_atom": 0, "magnetic_order": "none"}, "run_times": {"this_property": ["Our DFT code, r²SCAN+rVV10 single point with Bader charges (15 atoms, 112 k-points): 82 s on 4 vCPUs (AMD EPYC)."]}}